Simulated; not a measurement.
{"formula": "NbB2", "space_group": "P6/mmm", "property": "relaxed structure and ground state", "method": {"name": "r²SCAN+D4", "program": "dft", "in_general": "The crystal is relaxed with density functional theory in a plane-wave PAW code, using r²SCAN+D4, with spin. That is r²SCAN, a meta-GGA functional, with the D4 correction for dispersion forces. DFT starts from a learned potential's guess (PET-MAD or PET-OMat) where that lies near the starting structure, and from the starting structure too where the guess goes far. A few collinear magnetic orders are tried wherever a moment survives, and the relaxation keeps the starting symmetry unless such an order lowers it. All this is at 0 K, for perfectly ordered crystals, without zero-point energy, spin–orbit coupling or a Hubbard U. D4 adds an attraction between pairs of atoms, whose strength goes by their elements, their numbers of neighbours and their estimated charges, and a term for triples. For many elements the pairs' strength can change abruptly with the number of neighbours, which put steps of up to 40 meV per atom in the energies of their measured crystals as we scaled the cells. Such steps turned up with Be, Na, Mg, K, Ca, Cr, Mn, Fe, Co, Ni, Rb, Sr, Tc, Ru, Pd, In, Sn, Cs, Ba, Eu, Re, Os, Tl and Pb, though seldom with some of them. Smaller ones, of up to about 7 meV per atom, also turned up with some of the other elements, most often Mo and W."}, "values": {"volume_Å3_per_atom": 9.15, "density_g_per_cm3": 6.93, "formation_energy_eV_per_atom": -0.798, "band_gap_eV": 0.0, "magnetic_order": "none"}, "structure": {"cell": {"a": 3.097, "c": 3.305}, "sites": [["Nb", "1a", 0, 0, 0], ["B", "2d", "1/3", "2/3", 0.5]], "relaxed_in": "r²SCAN+D4", "starting_structure": "a calculated one from the Materials Project", "before_relaxation": {"space_group": "P6/mmm", "cell": {"a": 3.111, "c": 3.345}, "sites": [["Nb", "1a", 0, 0, 0], ["B", "2d", "1/3", "2/3", 0.5]]}}, "notes_on_the_results": {"notes": ["Relaxed NbB₂: space group P6/mmm, 3 atoms in the primitive cell, 9.15 Å³ per atom, 6.93 g/cm³", "Neighbours: Nb has 12 B at 2.43 Å and 8 Nb (6 at 3.10 and 2 at 3.30 Å). B has 3 B at 1.79 Å and 6 Nb at 2.43 Å.", "Formation energy: −0.798 eV per atom, from bcc Nb (space group Im-3m) and α-rhombohedral B (space group R-3m).", "Magnetism: no moments. No lower state came from starting with parallel spins.", "Band gap (r²SCAN+D4): none, so it is a metal. The density of states at the Fermi level, averaged over about 0.1 eV, is 0.33 per eV per atom."]}, "run_times": {"this_calculation": ["r²SCAN+D4 single point, 4 runs (3 atoms): from 2 s (448 k-points, spin-polarised) to 4 s (11×11×11 k-mesh, light settings) on 4 vCPUs, summing to 13 s.", "r²SCAN+D4 relaxation, 2 runs (3 atoms, 6 steps): 3 s (1,584 k-points) and 16 s (8,820 k-points) on 4 vCPUs.", "r²SCAN+D4 single point with band energies (3 atoms, 2,028 k-points, bands at 540 k-points): 3 s on 4 vCPUs (AMD EPYC).", "Together these used 2.3 vCPU-minutes."]}}